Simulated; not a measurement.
{"formula": "PrErH2Cl4", "space_group": "P-6m2", "property": "point defect", "of": {"defect": "Mg on Er's site"}, "method": {"name": "HSE06 supercell at one k-point, with the atoms held where r²SCAN+rVV10 left them after a search in PBEsol, and corrected for its size", "program": "VASP 6.6.1, with our DFT code for the band gap and the permittivities, and pydefect 0.10.1 for the correction"}, "notes": ["Charges from +1 to −1 were calculated, in a supercell of 56 atoms whose images lie 10.1 Å apart. There, at one mean-value k-point, away from Γ, VASP relaxed ten defect structures with PBEsol, and then, with r²SCAN+rVV10, the best at each charge that the defect held. A relaxation stops, often at its first step in the second functional, once it is predicted to gain under 4 meV more in the first or 8 meV in the second, and that gain is counted. One that runs out of steps may have up to 50 meV left. The size correction (after Kumagai and Oba) uses a static permittivity of 3.8 to 8.7 by axis.", "This Mg has no valence electron left to give once the defect's charge is −1, so at +1 the further holes are on the host's atoms. Only the nearest neighbours are listed, so longer bonds may be left out.", "The remaining notes are on the crystal's structure and ground state.", "Pr and Er are calculated as trivalent, with their 4f electrons held in the core, so those moments and levels are left out. Their PAW files are pslibrary's, regenerated with an added f projector that was set by agreement with VASP.", "The gap in r²SCAN+rVV10 is usually too narrow, but the 4f levels that are left out, above all Pr's and Tb's, can really lie inside a wide gap, and make the real one narrower still."], "caution": "Some of these results are doubtful; see the notes after them.", "structure": {"cell": {"a": 3.813, "c": 12.943}, "sites": [["Pr", "1a", 0, 0, 0], ["Er", "1b", 0, 0, 0.5], ["H", "1c", "1/3", "2/3", 0], ["H", "1f", "2/3", "1/3", 0.5], ["Cl", "2h", "1/3", "2/3", 0.3691], ["Cl", "2i", "2/3", "1/3", 0.1424]], "relaxed_in": "r²SCAN+rVV10", "starting_structure": "a calculated one from the Open Quantum Materials Database"}, "values": {"host_band_gap_eV": 5.0, "stable_charges": [1, -1], "transition_levels": [{"charges": "+1/-1", "above_valence_band_eV": 2.36, "below_conduction_band_eV": 2.64}]}, "ground_state": {"method": "r²SCAN+rVV10", "program": "our DFT code", "energy_above_hull_meV_per_atom": 31, "magnetic_order_without_4f_moments": "none"}, "notes_on_the_results": {"notes": ["VASP then ran HSE06 on four of the defect's structures and on the perfect cell, with the atoms held. Those are the states that were stable in r²SCAN or might become so, and the hybrid hasn't tested any other charge. The valence-band top is the perfect cell's highest level, moved by r²SCAN's step from its k-point to the true top, and the gap of 5.0 eV is HSE06's by our DFT code. The 4f electrons of Pr and Er are held in the core, so any band edge, level or trapping that they would bring is left out.", "As the Fermi level rises through the gap, the defect's charge goes from +1 to −1. (+1/−1) lies 2.36 eV above the valence-band top and 2.64 eV below the conduction-band bottom. It takes more than one electron at once (negative U), and there the charge 0 lies 0.86 eV higher.", "Counting from the valence-band top, the study from r²SCAN+rVV10's energies, in the same gap, has (+1/−1) at 2.22 eV.", "At a charge of −1, it has 3 H at 2.19 to 2.24 Å and 6 Cl at 2.75 to 2.87 Å, where Er had 3 H at 2.20 Å and 6 Cl at 2.78 Å. At a charge of +1, it has 2 H at 1.92 to 2.28 Å and 5 Cl at 2.44 to 2.87 Å, where Er had 3 H at 2.20 Å and 6 Cl at 2.78 Å (of which 1 H is now 2.98 Å away and 1 Cl is now 3.76 Å away), and lies 0.6 Å off the site, and one H atom has moved 2.3 Å off its site, and one Cl and one H have formed a bond of 1.34 Å.", "Not every starting structure settled in the search for a distortion that traps a hole at a charge of −1, so a lower state at a charge of 0 may have been missed.", "HSE06 often makes so wide a gap too narrow, by a few tenths of an eV or, in the widest, by over 2 eV, so levels may lie further from one edge or both than is given, and one just inside the true gap may be missed."], "on_the_method": {"known_error": "Only two deep acceptors' levels were checked, which were 0.06 and 0.13 eV deeper than measured."}}, "run_times": {"this_property": ["Our DFT code, r²SCAN single point, 2 runs (8 atoms): 4 s (72 k-points) and 5 s (300 k-points) on 4 vCPUs (AMD EPYC).", "Our DFT code, r²SCAN single point with band energies, 3 runs (8 atoms): from 8 s (72 k-points, bands at 8 k-points) to 15 s (72 k-points, bands at 64 k-points) on 4 vCPUs (Intel Xeon), summing to 31 s.", "Our DFT code, HSE06 single point with band energies (8 atoms, 50 k-points, bands at 1 k-point): 13 s on 16 vCPUs (AMD EPYC).", "Our DFT code, r²SCAN DFPT Γ-point phonons, permittivity and Born charges with their ground state (8 atoms, 72 k-points, 72-point k-mesh for the field's response in a reduced basis, 200-point k-mesh for the sum of the electric susceptibility): 1.7 min on 4 vCPUs (AMD EPYC).", "pydefect, finite-size charge corrections, 17 runs: 2 to 4 s each on 4 vCPUs, summing to 36 s.", "Its runs, timed or not, include those on the perfect crystal, and the semilocal search for the defect's structures."]}}